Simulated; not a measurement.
{"formula": "LiEuGaF6", "space_group": "P-31c", "property": "relaxed structure and formation energy", "method": {"name": "r²SCAN", "program": "dft", "known_error": "On oxides and halides in our tests, it missed measured formation enthalpies by 0.07 eV per atom and volumes by 1% on average. Its competing phases and elements may have used any of our builds. Put on one zero, their energies agreed within 0.13 meV per atom in nine of ten, but about one magnetic run in fifty ended in another state."}, "notes": ["A learned potential took the relaxation's first steps, and DFT finished it. No distortion of lower symmetry was looked for, except any that an order of spins or orbitals brings, so the crystal may be unstable against one.", "The hull is built from a list of measured and predicted phases of these elements, in the same method. Most of those were relaxed by a learned potential and then loosely by DFT, which in a few left the potential's cell as it was.", "Our list of phases has no other structure of this formula, so none was compared.", "r²SCAN can make the volume of a compound of divalent Eu 5% too small.", "Going by its formulas, the lowest mixture of competing phases holds more trivalent Eu than the crystal does. r²SCAN binds that ion too weakly, and so puts the crystal too low against that mixture, by up to about 30 meV per atom.", "r²SCAN can choose the wrong magnetic order, or give one to a crystal that really has none."], "caution": "Some of these results are doubtful; see the notes after them.", "structure": {"cell": {"a": 5.144, "c": 10.447}, "sites": [["Li", "2c", "1/3", "2/3", 0.25], ["Eu", "2b", 0, 0, 0], ["Ga", "2d", "2/3", "1/3", 0.25], ["F", "12i", 0.0175, 0.3796, 0.6466]], "relaxed_in": "r²SCAN", "before_relaxation": {"source": "a guess, made by putting other elements into another crystal's structure, and relaxing or resizing it with learned potentials", "space_group": "P-31c", "cell": {"a": 5.159, "c": 10.343}, "sites": [["Li", "2c", "1/3", "2/3", 0.25], ["Eu", "2b", 0, 0, 0], ["Ga", "2d", "2/3", "1/3", 0.25], ["F", "12i", 0.0153, 0.379, 0.6457]]}}, "values": {"formation_energy_eV_per_atom": -3.388, "energy_above_hull_meV_per_atom": 45, "cohesive_energy_eV_per_atom": 4.71, "band_gap_eV": 0.2, "gap_is_direct": true, "least_direct_gap_eV": 0.2, "density_g_per_cm3": 4.75, "volume_Å3_per_atom": 13.3, "magnetic_order": "ferromagnetic", "kind_of_order_is_decided_in_this_method": false, "net_moment_μB_per_formula_unit": 7.0, "dimensions_of_bonding": 3, "is_polar": false, "nearest_neighbours_Å": {"Ga–F": 1.89, "Li–F": 2.01, "Eu–F": 2.45}, "neighbours": {"Li": "6 F at 2.01 Å [LiF₆ octahedron, angles 78 to 95°]", "Eu": "6 F at 2.45 Å [EuF₆ octahedron, angles 85 to 95°]", "Ga": "6 F at 1.89 Å [GaF₆ octahedron, angles 84 to 95°]", "F": "1 Ga at 1.89 Å, 1 Li at 2.01 Å and 1 Eu at 2.45 Å"}, "shortest_distances_of_other_pairs_Å": {"Li–Ga": 2.97, "Li–Eu": 3.96, "Eu–Ga": 3.96}, "lowest_mixture_of_other_formulas": [{"formula": "LiGaF4", "space_group": "P2_1/c", "share_of_atoms": 0.5, "formation_energy_eV_per_atom": -3.013, "structure_is_by_analogy": true}, {"formula": "Eu2F5", "space_group": "C2/c", "share_of_atoms": 0.389, "formation_energy_eV_per_atom": -4.216, "structure_is_from": "our own calculations"}, {"formula": "Li3GaF6", "space_group": "C2/c", "share_of_atoms": 0.093, "formation_energy_eV_per_atom": -3.096, "structure_is_from": "the Materials Project"}, {"formula": "Ga", "share_of_atoms": 0.018}], "energy_above_that_mixture_meV_per_atom": 45}, "notes_on_the_results": {"notes": ["The lowest orders that were compared lie within 1 meV per magnetic atom of each other, so in this method the crystal would order only below about 10 K, if at all, unless other pairs of spins couple more strongly.", "Through its 6 F, Li shares edges with 3 Ga, and corners with 6 Eu. Through its 6 F, Eu shares corners with 6 Li and 6 Ga. Through its 6 F, Ga shares edges with 3 Li, and corners with 6 Eu.", "The formation energy is relative to bcc Li, distorted bcc Eu (antiferromagnetic in r²SCAN), α-Ga and F₂ molecules.", "The relaxed crystal is itself among the listed phases, one built by analogy with a form of LiSrGaF₆.", "The magnetic order is undecided, since the lowest states are too close to rank with confidence.", "The gap depends on the order: in r²SCAN and on the same k-points, another state, with opposed spins and no net moment, has a gap that is 0.10 eV wider.", "The band gap is direct, at Γ. Both edges of the gap belong to the majority spin. The valence bands are as high at M, to within 0.01 eV. r²SCAN puts europium's filled 4f states too high, so the real gap may be much wider than r²SCAN's."]}, "run_times": {"relaxation_and_ground_state": ["The learned potential PET-OMat, first guess at the structure, which DFT may not use (18 atoms): 9 s on 4 vCPUs (AMD EPYC).", "r²SCAN single point, 3 runs (18 atoms, spin-polarised): from 18 s (108 k-points, light settings) to 37 s (96 k-points, light settings) on 4 vCPUs (Intel Xeon), summing to 77 s.", "r²SCAN single point, 10 runs (spin-polarised): from 7 s (18 atoms, 108 k-points, light settings) to 45 s (72 atoms, 24 k-points, light settings) on 16 vCPUs (Intel Xeon), summing to 3.4 min.", "r²SCAN relaxation (18 atoms, 196 k-points, spin-polarised, 6 steps): 31 s on 16 vCPUs (Intel Xeon).", "r²SCAN single point with band energies, 2 runs (18 atoms, 196 k-points, spin-polarised): 22 s (bands at 22 k-points) and 29 s (bands at 88 k-points) on 16 vCPUs (Intel Xeon).", "Together these used 83 vCPU-minutes."]}}